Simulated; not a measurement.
{"formula": "Nb2O5", "space_group": "C2/m", "property": "a calculation that gave no result", "of": {"calculation": "a search for hops in a learned potential", "settings": {"ion": "O", "by": "vacancy"}}, "method": {"name": "a search for hops in a learned potential, for the crystal as relaxed in r²SCAN", "program": "UPET 0.3.1, and the DFT code"}, "notes": ["The remaining notes are on the crystal's structure and ground state.", "The gap in r²SCAN is typically 20 to 30% too narrow, by our tests."], "caution": "The crystal's structure or ground state is in some doubt; see the notes after the results.", "structure": {"cell": {"a": 12.895, "b": 3.824, "c": 3.983, "beta": 90.7}, "sites": [["Nb", "4i", 0.1463, 0, 0.0664], ["O", "2a", 0, 0, 0], ["O", "4i", 0.1487, 0, 0.512], ["O", "4i", 0.3152, 0, 0.996]], "relaxed_in": "r²SCAN", "starting_structure": "a calculated one from the Materials Project"}, "ground_state": {"method": "r²SCAN", "program": "dft", "energy_above_hull_meV_per_atom": 8, "magnetic_order": "none"}, "notes_on_the_results": {"notes": ["No barrier is given for O by vacancies, since the search in the learned potential failed to reach the saddle of a hop that may decide the barrier, and a second search, in PET-OMat, gave no sound path either. So DFT had no sound path to calculate. The search ran in the learned potential PET-MAD, in a supercell of 63 atoms that repeats every 9.5 Å, with the crystal's lattice held. The vacancy and its saddles were then relaxed again in a cell of 315 atoms (16.6 Å), whose energies are given. The potential has no notion of charge. The vacancy is lowest at O2. It is 2.27 eV higher at O3. A plain vacancy at O1 isn't stable. Energies are counted from the vacancy's lowest form. The vacancy's lowest hops are one from O2 to O2, in which 2 atoms move together, by 2.78 and 2.75 Å, with its saddle at 0.27 eV (1.73 in the smaller cell); one from O2 to O2, in which 2 atoms move together, by 2.78 and 2.78 Å, at 1.67 eV; one from O2 to O2, of 3.24 Å, at 1.76 eV; one from O2 to O2, in which 2 atoms move together, by 4.71 and 2.75 Å, at 1.77 eV (2.36 in the smaller cell); one from O2 to O3, of 2.83 Å, at 2.30 eV. Of 32 candidate hops, 13 were followed to a saddle, and 2 of those proved to be several hops in a row. As the potential relaxes them, without DFT, the hops that it followed to a saddle cross the crystal along c at 1.67 eV, which is at best an upper limit. That figure doesn't count as a value. Halfway along, and roughly relaxed by the potential in the smaller cell, one hop whose saddle wasn't reached lies at 3.13 eV. The search broke down there, so that is no result. Its band had its highest image at 30.93 eV when given up, which is no result either. The search was then repeated with PET-OMat as the potential. As the potential relaxes them, without DFT, the hops that it followed to a saddle cross the crystal along b at 1.69 eV, which is at best an upper limit. That figure doesn't count as a value. Halfway along, and roughly relaxed by the potential in the smaller cell, one hop whose saddle wasn't reached lies at 3.57 eV. The search broke down there, so that is no result. Its band had its highest image at 11.16 eV when given up, which is no result either. Every barrier, place, length and energy here, but the perfect crystal's, comes from structures that the learned potential relaxed and DFT didn't. Fixed settings of the search for hops, unless a run says otherwise: BFGS relaxes the defect's forms to 0.015 eV/Å or for 150 steps, whichever comes first. Each hop is first relaxed halfway along, in up to 5 of the roomiest ways past the atoms in between. Only hops that may bear on a barrier, and a few more, get a band, by one of those ways. Another way gets one only if its middle lies below that band's top, so a lower way can be missed. A band starts with 5 to 9 images between its ends, and has springs of 1 eV/Å² and the improved tangent. FIRE moves it to 0.3 eV/Å or for 25 steps, and then, with its top image climbing and looser limits for the others, to 0.04 eV/Å or for 80 steps. A band that passes a resting place is split there. A top image that hasn't settled is then moved on its own, by BFGS. A hop is given up if its ends relax to other places, if over 0.12 eV/Å is left on its top image, or if an atom jumps over 2.2 Å between images. In a larger cell BFGS relaxes each form and saddle to 0.01 eV/Å or for 110 steps, with a saddle kept from moving along its band. Any band still running 120 minutes into the search is stopped, and so is any relaxation at 180 minutes. Within one search, any second potential only recalculates the energies, with no atom moved, and its figures aren't given here.", "The remaining notes are on the crystal's structure and ground state.", "The crystal lies 8 meV per atom above another structure of this formula, a measured one (COD 1528678) in space group C2/c."]}, "run_times": {"this_calculation": ["The learned potential PET-MAD, relaxations and nudged elastic bands for a vacancy's hops, then single points of the smaller cell in PET-OMat (62 atoms, at least 13 paths, minima and saddles relaxed again with 314 atoms): 1.7 h on 16 vCPUs (AMD EPYC).", "The learned potential PET-OMat, relaxations and nudged elastic bands for a vacancy's hops, then single points of the smaller cell in PET-MAD (62 atoms, at least 5 paths, minima and saddles relaxed again with 314 atoms): 20 min on 16 vCPUs (AMD EPYC).", "Together these used 32 vCPU-hours."]}}